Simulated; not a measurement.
{"formula": "Sc5Co2Sb", "space_group": "I4/mcm", "property": "Mössbauer parameters", "of": {"nucleus": "121Sb"}, "method": {"name": "r²SCAN", "program": "dft", "known_error": "In our tests its isomer shifts missed 16 measured ones by 0.5 mm/s on average, and its quadrupole couplings missed 83 measured ones of various elements, three of them Sb's, by 10% in the median."}, "notes": ["The parameters are for atoms at rest. Velocities are for the γ ray of 37.13 keV. The coupling is eQVzz, for the ground level's tabulated quadrupole moment Q of −543 mb (Stone, IAEA, INDC(NDS)-0833, 2021).", "The hyperfine field rests on the calculated magnetic order, leaves out its orbital and dipolar parts, and isn't given as a value. At Sb in Pd₂MnSb it was 15% too large (Phys. Rev. C 13, OSTI 7362589).", "The isomer shift is against InSb, from the density at the nucleus by a straight line that is fitted to the measured shifts of 16 sites. In our tests that line put InSb itself at +0.47 mm/s, and not at zero. How well it ranks similar crystals hasn't been tested.", "Spin–orbit coupling is left out, which can move the gradients at and beside Sb. In our tests it moved some heavy elements' by next to nothing, and Bi's in Bi₂Se₃ by over half.", "The gradients are those of the magnetic state, whose order, uneven filling of the orbitals or slight distortion can give a site a gradient or an asymmetry that the structure's symmetry forbids.", "The remaining notes are on the crystal's structure and ground state.", "r²SCAN puts the magnetic metals Cr, Fe and Co too low in energy beside many of their compounds, so one that has been made can seem unstable, most of all where that element is among its competing phases.", "r²SCAN can give a metal moments that are too large, or that the real one lacks, and can choose the wrong order."], "values": {"sites": {"Sb": {"isomer_shift_mm_per_s": 1.67, "quadrupole_coupling_mm_per_s": -3.48, "Vzz_1e21_V_per_m2": 7.93, "asymmetry": 0, "Vzz_axis": "along c", "contact_hyperfine_field_T": null}}}, "structure": {"cell": {"a": 6.813, "c": 13.931}, "sites": [["Sc", "4c", 0, 0, 0], ["Sc", "16l", 0.1685, 0.6685, 0.1333], ["Co", "8h", 0.3823, 0.8823, 0], ["Sb", "4a", 0, 0, 0.25]], "relaxed_in": "r²SCAN", "starting_structure": "a calculated one from the Alexandria database"}, "ground_state": {"method": "r²SCAN", "program": "dft", "energy_above_hull_meV_per_atom": 67, "magnetic_order": "ferrimagnetic"}, "notes_on_the_results": {"notes": ["At Sb the calculation gives a contact hyperfine field of −12.4 T, counted as positive along the crystal's net spin moment.", "By Löwdin's projections, Sb's valence shell holds 1.58 s and 4.17 p electrons, of which the p orbital along the axis of Vzz holds 1.33 electrons, and the two across it 1.42 each on average. These counts move charge from anions to cations, so they compare only between sites with like neighbours, and to about 0.03 electron. In our tests an imbalance of under 0.2 electron followed the gradient poorly. In a few test crystals an s electron was worth about −19 mm/s of shift, and a p electron +1."]}, "run_times": {"this_property": ["r²SCAN single point with electric field gradients, 2 runs (16 atoms, spin-polarised): 29 s (288 k-points) and 2.2 min (600 k-points) on 16 vCPUs.", "r²SCAN single point (16 atoms, 288 k-points, spin-polarised): 94 s on 16 vCPUs (Intel Xeon).", "Together these used 69 vCPU-minutes."]}}